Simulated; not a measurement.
{"formula": "Y4Te3Se4", "space_group": "C2/m", "property": "band gap under pressure", "method": {"name": "r²SCAN+rVV10, from cells of slightly less and more volume with the shape and atoms relaxed, at 0 K", "program": "dft", "known_error": "In our tests of r²SCAN on nine mostly stiff crystals without moments, the gap's dE/d ln V was on average 1.0 eV from the measured one and its dE/dP 7 meV per GPa, though a soft crystal's error per GPa can be many times that."}, "notes": ["The slopes leave out spin–orbit coupling, which can change them.", "The remaining notes are on the crystal's structure and ground state.", "The gap in r²SCAN+rVV10 is typically 20 to 30% too narrow, by our tests."], "structure": {"cell": {"a": 6.974, "b": 13.938, "c": 6.957, "beta": 105.62}, "sites": [["Y", "8j", 0.2404, 0.3425, 0.744], ["Te", "2a", 0, 0, 0], ["Te", "4i", 0.376, 0, 0.6265], ["Se", "4g", 0, 0.2899, 0], ["Se", "4h", 0, 0.2047, 0.5]], "relaxed_in": "r²SCAN+rVV10", "starting_structure": "a calculated one, made by putting other elements into a structure from the Materials Project or the Crystallography Open Database and relaxing it with the learned potential PET-OMat"}, "values": {"gap_slope_with_pressure_meV_per_GPa": -64.4, "gap_slope_with_log_volume_eV": 3.27, "least_direct_gap_slope_with_log_volume_eV": 3.48, "hydrostatic_bulk_modulus_GPa": 50.8}, "ground_state": {"method": "r²SCAN+rVV10", "program": "dft", "energy_above_hull_meV_per_atom": 11, "band_gap_eV": 1.59, "band_gap_with_spin_orbit_eV": 1.51, "magnetic_order": "none"}, "notes_on_the_results": {"notes": ["With 2% less and more volume (steps of 0.02 in ln V), and the shape and atoms relaxed, the pressure changes by +1.06 and −0.97 GPa, which is a bulk modulus of 50.8 GPa. Each 1% of volume changes a by 0.29%, b by 0.37% and c by 0.32%, and the angles too.", "The r²SCAN+rVV10 gap changes by −67 meV when squeezed and by +64 meV when stretched, so dE/d ln V is 3.27 eV and dE/dP is −64.4 meV per GPa.", "The least direct gap changes by −71 meV when squeezed and by +68 meV when stretched, so its dE/d ln V is 3.48 eV and its dE/dP is −68.4 meV per GPa."]}, "run_times": {"this_property": ["r²SCAN+rVV10 relaxation in a fixed cell, 7 runs (11 atoms, 135 k-points): from 10 s (1 step) to 24 s (4 steps) on 16 vCPUs (AMD EPYC), summing to 2.1 min.", "r²SCAN+rVV10 single point with band energies, 3 runs (11 atoms): from 8 s (36 k-points, bands at 48 k-points) to 9 s (32 k-points, bands at 47 k-points) on 16 vCPUs (AMD EPYC), summing to 25 s.", "Together these used 41 vCPU-minutes."]}}